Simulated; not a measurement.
{"formula": "Ba5Pt2O9", "space_group": "P321", "property": "vacancy", "of": {"defect": "Pt vacancy", "site": ["Pt", "2d", "1/3", "2/3", 0.9001], "charge": 0}, "method": {"name": "r²SCAN supercell, relaxed in a fixed cell", "program": "dft", "known_error": "In 25 pure metals the vacancy's energy was 0.3 eV from the measured one on average and up to 1.1 eV off, and five vacancies other than O's in compounds with a gap were 0.2 to 1.1 eV too low; no alloy or metallic compound was checked, and of magnetic compounds only two oxides, whose O vacancies were 0.3 and 0.9 eV too high."}, "notes": ["Those differ slightly, which adds to the error of any difference between the runs, and can by itself fail a check.", "It is in a supercell of 96 atoms that repeats every 10.2 Å.", "In the compound the chemical potential of Pt is at most its element's, and wherever it is lower, the vacancy costs less by as much.", "Only the neutral defect was calculated, though in a crystal with a gap a charged one may cost less.", "An element's sites are numbered in the order in which the structure lists them.", "The values leave out spin–orbit coupling.", "The remaining notes are on the crystal's structure and ground state.", "In our tests on compounds of Rh, Ir, Pd, Pt or Au with oxygen or a halogen, the gap in r²SCAN was typically 30 to 50% narrower than HSE06's, which may itself be too wide.", "With spin–orbit coupling a gap in r²SCAN is usually too narrow, so it needn't be nearer the real one than the gap without."], "caution": "Some of these results are doubtful; see the notes after them.", "values": {"formation_energy_with_its_atom_put_in_its_element_eV": 4.23, "the_same_with_no_atom_moved_eV": 6.73, "element_as": "fcc Pt (space group Fm-3m)", "change_of_net_moment_muB": 4.0}, "structure": {"cell": {"a": 10.188, "c": 8.926}, "sites": [["Ba", "1a", 0, 0, 0], ["Ba", "2d", "1/3", "2/3", 0.2466], ["Ba", "3e", 0.6339, 0, 0], ["Ba", "3f", 0.6697, 0, 0.5], ["Ba", "6g", 0.0313, 0.3347, 0.7361], ["Pt", "2c", 0, 0, 0.3458], ["Pt", "2d", "1/3", "2/3", 0.5912], ["Pt", "2d", "1/3", "2/3", 0.9001], ["O", "3f", 0.1484, 0, 0.5], ["O", "6g", 0.0069, 0.8329, 0.2215], ["O", "6g", 0.1718, 0.6497, 0.7458], ["O", "6g", 0.1754, 0.4897, 0.0251], ["O", "6g", 0.1764, 0.4938, 0.4664]], "relaxed_in": "r²SCAN", "starting_structure": "a calculated one from the Materials Project"}, "ground_state": {"method": "r²SCAN", "program": "dft", "energy_above_hull_meV_per_atom": 0, "magnetic_order": "none"}, "notes_on_the_results": {"notes": ["Of the sites that DFT relaxed, the cheapest is Pt3.", "Relaxing moves the nearest atoms: 6 O by 0.20 to 0.40 Å outwards.", "The crystal's gap in r²SCAN is 2.40 eV, and the vacancy leaves 4.0 empty states about 0.1 eV above the valence band.", "Many real oxides, nitrides and halides trap a hole on one or two anions beside a cation's vacancy, and a functional without exact exchange tends to spread it. So such a vacancy's empty levels may lie much deeper in the gap, and nothing here shows that it is a shallow acceptor.", "A learned potential (PET-OMat) gave DFT its first guesses, and found no other low minimum by pushing the atoms around this vacancy. From the undistorted crystal, DFT reached the same energy. 18 further starting structures for DFT had a new bond or two between the vacancy's anions. Those gave no clearly lower form. Also relaxed: Pt1 from its first guess, 0.06 eV higher (its largest move is Ba's 0.46 Å); Pt3 from a starting structure with bonded anions, 0.56 eV higher (its largest move is O's 1.19 Å and its shortest new contact is O–O at 1.47 Å); Pt1 from a starting structure with bonded anions, 0.63 eV higher (its largest move is O's 1.06 Å and its shortest new contact is O–O at 1.48 Å); Pt3 from a starting structure with bonded anions, 0.68 eV higher; Pt2 from a starting structure with bonded anions, 0.78 eV higher; Pt2 from a starting structure with bonded anions, 0.90 eV higher; Pt2 from its first guess, 0.94 eV higher; Pt2 from a starting structure with bonded anions, 1.03 eV higher; Pt1 from a starting structure with bonded anions, 1.05 eV higher; Pt1 from a starting structure with bonded anions, 1.22 eV higher; Pt1 from a starting structure with bonded anions, 1.27 eV higher; Pt1 from a starting structure with bonded anions, 1.85 eV higher; and 7 more.", "The remaining notes are on the crystal's structure and ground state.", "The ground state's band edges weren't searched for again with spin–orbit coupling, so its gap with that may be too wide."]}, "run_times": {"this_property": ["The learned potential PET-OMat, relaxations of a supercell with a vacancy (95 atoms, 3 defect positions): 74 s on 16 vCPUs (AMD EPYC).", "r²SCAN relaxation in a fixed cell, 43 runs (9 k-points): from 54 s (96 atoms, 5 steps) to 7.5 min (95 atoms, spin-polarised, 12 steps) on 16 vCPUs (AMD EPYC), summing to 2.2 h.", "r²SCAN single point, 87 runs: from 32 s (48 atoms, 36 k-points) to 3.8 min (95 atoms, 9 k-points, spin-polarised) on 16 vCPUs, summing to 3.1 h.", "r²SCAN single point (48 atoms, 18 k-points): 55 s on 4 vCPUs (AMD EPYC).", "r²SCAN single point, 2 runs (95 atoms, 9 k-points, spin-polarised): 8.8 to 9.7 min each on 16 vCPUs (AMD EPYC).", "Together these used 90 vCPU-hours.", "Its runs, timed or not, include those on the perfect crystal, but not any shared ones behind its element's energy."]}}